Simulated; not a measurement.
{"formula": "TiVWMn", "space_group": "F-43m", "property": "optical response and colour of a metal", "method": {"name": "r²SCAN", "program": "dft", "known_error": "In our tests on 21 metals, its reflectance near 633 nm missed the measured one by 4 percentage points in the median, but by 19 to 28 in copper, TiN and AuAl₂, and in an earlier test by 38 in VN."}, "notes": ["The spectrum is that of independent particles, without local fields or spin–orbit coupling. The free electrons' damping isn't calculated, but taken as 0.1 eV. The transitions between bands are smeared by 0.1 eV, and their lifetimes, which would smooth peaks and dips, are left out.", "A reflectance is a flat surface's at normal incidence, and the colour is that of its mirror reflection in daylight. They and ε are means over polarisations. The film is free-standing and has that mean ε, and the sunlight is AM1.5G. The sphere is far smaller than the wavelength, and a value for a range is a mean over photon energy.", "These are the figures of the magnetic order that is given, and can change much with that order. The plasma energy and colour can be far off if the moments are false.", "The lowest plasmon is taken as the first energy at which ε₁ rises through zero with an ε₂ under 2, or under 5 if that zero is sharp. The strongest peak of energy loss can lie far higher. Over 8 eV ε₁ often grazes zero, so the plasmon can be many eV wide, and another zero could have counted. Its energy hasn't been tested against measurement.", "The remaining notes are on the crystal's structure and ground state.", "r²SCAN can give a metal moments that are too large, or that the real one lacks, and can choose the wrong order."], "values": {"unscreened_plasma_energy_of_free_electrons_eV": 4.94, "lowest_plasmon_eV": 10.68, "interband_onset_eV": null, "reflectance_percent": {"450 nm": 58, "550 nm": 61, "633 nm": 58, "650 nm": 57}, "permittivity_at_633_nm": {"ε1": 14, "ε2": 34}, "interband_ε2": {"0.5 eV": 74, "0.75 eV": 35, "1 eV": 22, "1.25 eV": 21, "1.5 eV": 25, "2 eV": 36, "3 eV": 21, "5 eV": 16}, "colour_CIELAB": {"L*": 82, "a*": -3, "b*": 3, "C*": 4}, "sunlight_absorbed_by_an_opaque_piece_percent": 40, "daylight_through_a_10_nm_film_percent": 11, "absorption_of_a_small_sphere_in_water_um2_per_um3": {"400 to 700 nm": 9.1, "700 to 1350 nm": 4.5}, "mean_interband_ε2_from_800_to_2500_nm": 31}, "structure": {"cell": {"a": 6.071}, "sites": [["Ti", "4a", 0, 0, 0], ["V", "4c", 0.25, 0.25, 0.25], ["W", "4b", 0.5, 0.5, 0.5], ["Mn", "4d", 0.75, 0.75, 0.75]], "relaxed_in": "r²SCAN", "starting_structure": "a calculated one from the Alexandria database"}, "ground_state": {"method": "r²SCAN", "program": "dft", "energy_above_hull_meV_per_atom": 126, "magnetic_order": "ferromagnetic"}, "notes_on_the_results": {"notes": ["The mean ε₁ first rises through zero at 1.12 eV, but with an ε₂ of 22 that is too damped to count as a plasmon. The lowest zero that is sharp, or has little loss, is the plasmon at 10.68 eV.", "Up to 8 eV, the mean ε₂ of the transitions between bands has local peaks of 38 at 2.1 eV and 23 at 4.6 eV. It is already over 1 at 0.3 eV, the lowest energy that is looked at, so no onset is given. A clear window, in which it stays under 1 just above the plasmon, is looked for only where the plasmon lies under 5 eV.", "Between 0.5 and 5 eV, a small sphere of it in water absorbs with its most prominent peak at 1.16 eV, where its cross-section for each volume is 5.3 μm² per μm³ and ε is 2.4 + 22i. By 5 eV that cross-section has risen further, to 28. The sphere's plasmon needs ε₁ near −3.5 and a small ε₂."]}, "run_times": {"this_property": ["r²SCAN single point with independent-particle optics (4 atoms, 16×16×16 k-mesh, 67 bands, k·p interpolation between the k-points, spin-polarised): 2.2 min on 4 vCPUs (Intel Xeon)."]}}